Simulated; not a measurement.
{"formula": "Os2Si3", "space_group": "Pbcn", "property": "relaxed structure and ground state", "method": {"name": "PBEsol", "program": "VASP 6.6.1", "in_general": "The crystal is relaxed with density functional theory in VASP, a plane-wave PAW code, using PBEsol, a GGA functional, with spin. DFT starts from a learned potential's guess (PET-MAD or PET-OMat) where that lies near the starting structure, and from the starting structure too where the guess goes far. A few collinear magnetic orders are tried wherever a moment survives, and the relaxation keeps the starting symmetry unless such an order lowers it. All this is at 0 K, for perfectly ordered crystals, without zero-point energy, spin–orbit coupling, a Hubbard U or long-range dispersion forces. VASP gives the energies, forces and stresses, and our own optimiser moves the atoms and the cell, with the stress corrected for the finite cutoff."}, "values": {"volume_Å3_per_atom": 13.92, "density_g_per_cm3": 11.09, "formation_energy_eV_per_atom": -0.502, "band_gap_eV": 0.83, "least_direct_gap_eV": 0.83, "magnetic_order": "none"}, "structure": {"cell": {"a": 11.136, "b": 8.967, "c": 5.576}, "sites": [["Os", "4c", 0, 0.0382, 0.25], ["Os", "4c", 0, 0.576, 0.25], ["Os", "8d", 0.2454, 0.1868, 0.236], ["Si", "8d", 0.0738, 0.2056, 0.9434], ["Si", "8d", 0.1298, 0.3921, 0.3944], ["Si", "8d", 0.1816, 0.0632, 0.589]], "relaxed_in": "PBEsol", "starting_structure": "a calculated one from the Materials Project", "before_relaxation": {"space_group": "Pbcn", "cell": {"a": 11.195, "b": 8.966, "c": 5.598}, "sites": [["Os", "4c", 0, 0.0371, 0.25], ["Os", "4c", 0, 0.577, 0.25], ["Os", "8d", 0.2448, 0.1872, 0.2374], ["Si", "8d", 0.0745, 0.2043, 0.9418], ["Si", "8d", 0.1312, 0.3951, 0.397], ["Si", "8d", 0.1809, 0.0633, 0.5894]]}}, "notes_on_the_results": {"notes": ["Relaxed Os₂Si₃: space group Pbcn, 40 atoms in the primitive cell, 13.92 Å³ per atom, 11.09 g/cm³", "Neighbours: Os1 has 8 Si at 2.39 to 2.78 Å and 4 Os (2 at 2.87 and 2 at 3.04 Å). Os2 has 6 Si (2 at 2.34, 2 at 2.38 and 2 at 2.47 Å) and 4 Os (2 at 3.01 and 2 at 3.10 Å). Os3 has 7 Si at 2.37 to 2.52 Å and 4 Os (3 at 3.01 and 1 at 3.04 Å). Si1 has 5 Os at 2.38 to 2.57 Å and 3 Si (1 at 2.64, 1 at 2.71 and 1 at 2.81 Å). Si2 has 4 Os at 2.34 to 2.47 Å and 2 Si at 2.73 and 2.82 Å. Si3 has 5 Os at 2.37 to 2.78 Å and 4 Si at 2.64 to 2.82 Å.", "Formation energy: −0.502 eV per atom, from hcp Os (space group P6_3/mmc) and Si (space group Fd-3m).", "Magnetism: no moments survive from a start with parallel spins.", "Band gap (PBEsol): 0.83 eV, direct, at Γ."]}, "run_times": {"this_calculation": ["The learned potential PET-MAD, first guess at the structure, which DFT may not use (40 atoms): 28 s on 4 vCPUs (AMD EPYC).", "VASP, PBEsol single point, 3 runs (40 atoms): from 2.6 min (8 k-points, spin-polarised, light settings) to 4.2 min (64 k-points) on 32 vCPUs (AMD EPYC), summing to 9.9 min.", "The learned potential PET-OMat, finite-difference Hessian to precondition DFT's relaxation (40 atoms): 9 s on 4 vCPUs (Intel Xeon).", "VASP, PBEsol relaxation (40 atoms, 24 k-points, 4 steps): 7.2 min on 32 vCPUs (AMD EPYC).", "VASP, PBEsol single point with band energies (40 atoms, 54 k-points, bands at 84 k-points): 11 min on 32 vCPUs (AMD EPYC).", "Together these used 15 vCPU-hours."]}}